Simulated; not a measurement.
{"formula": "AgPt(PO4)2", "space_group": "P-1", "property": "band gap", "method": {"name": "HSE06, without phonons or spin–orbit coupling", "program": "dft", "known_error": "In our tests HSE06 and r²SCAN disagreed on which magnets are half-metals, as on Co₂MnSi and Co₂FeSi, and we have no test of one spin's gap against measurement."}, "notes": ["HSE06 exaggerates a metal's splitting of the spins, and can make a half-metal of one that really has no such gap, or no moments.", "The calculation keeps the crystal's symmetry, so it could miss a gap that needs orbitals or charges to order, or atoms to pair.", "Spin–orbit coupling, which is left out, can open a gap in a partly filled 4d or 5d shell.", "The remaining notes are on the crystal's structure and ground state.", "Without a U, r²SCAN can turn an insulating oxide or halide with moments into a metal.", "r²SCAN can give a metal moments that are too large, or that the real one lacks, and can choose the wrong order."], "values": {"band_gap_eV": 0.0, "gap_of_one_spin_eV": 4.19, "sizes_of_the_largest_moments_within_atomic_spheres_μB": {"Ag": 0.33, "O": 0.11}}, "structure": {"cell": {"a": 4.713, "b": 4.726, "c": 8.171, "alpha": 82.71, "beta": 83.36, "gamma": 60.84}, "sites": [["Ag", "1a", 0, 0, 0], ["Pt", "1h", 0.5, 0.5, 0.5], ["P", "2i", 0.1908, 0.1983, 0.2935], ["O", "2i", 0.1309, 0.5119, 0.6471], ["O", "2i", 0.1968, 0.872, 0.3575], ["O", "2i", 0.2187, 0.2175, 0.1054], ["O", "2i", 0.4864, 0.2103, 0.35]], "relaxed_in": "r²SCAN", "starting_structure": "a calculated one from the Alexandria database"}, "ground_state": {"method": "r²SCAN", "program": "dft", "energy_above_hull_meV_per_atom": 64, "band_gap_eV": 0.0, "band_gap_with_spin_orbit_eV": 0.0, "magnetic_order": "ferromagnetic"}, "notes_on_the_results": {"notes": ["The bands touch, cross or nearly do, so any gap is under 0.05 eV.", "The band edges aren't followed once the gap has closed, so how far the bands overlap or have crossed is unknown.", "It is a half-metal in HSE06: the majority spin has a gap of 4.19 eV, with the Fermi level about 0.3 eV above the gap's lower edge.", "In r²SCAN it is a half-metal too.", "The remaining notes are on the crystal's structure and ground state.", "The crystal's relaxation began in space group R-3 with 12 atoms in the primitive cell, and didn't keep that symmetry.", "The ground state's Fermi level lies about 0.3 eV below a gap of about 2.4 eV, with 1 hole between them for every 12 atoms.", "Spin–orbit coupling takes the ground state's density of states at the Fermi level from 0.27 to 0.34 per eV per atom."]}, "run_times": {"this_property": ["HSE06 single point with band energies (12 atoms, 108 k-points, bands at 13 k-points, spin-polarised): 57 s on 16 vCPUs (AMD EPYC).", "PBEsol+U single point (12 atoms, 18 k-points, spin-polarised): 7 s on 4 vCPUs (AMD EPYC).", "HSE06 single point (12 atoms, 108 k-points, spin-polarised): 44 s on 16 vCPUs (AMD EPYC).", "Together these used 27 vCPU-minutes."]}}